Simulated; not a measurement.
{"material": "amorphous Ga₀.₈Sr₀.₂O₁.₄ on GaN", "family": "amorphous insulators on GaN and silicon carbide", "design": {"channel": "GaN", "host": "Ga", "guest": "Sr", "share": 0.2, "nitrogen": 0}, "what": "one periodic stack of amorphous Ga₀.₈Sr₀.₂O₁.₄ and GaN(0001), with two interfaces", "formula": "Ga160Sr10H18N120O79", "method": "Quenched from the melt with the learned potential PET-MAD, and partly relaxed in r²SCAN with the channel's inner planes held. The barriers use this stack's line-up, HSE06 edges for the channel, and dielectric-dependent PBE0 edges for the vibrating glass. The channel is two mirrored halves, whose backs are capped with hydrogen and face each other across a gap.", "check_against_measurements": {"summary": "Barriers for holes were compared with 18 photoemission values from three groups, mostly of simple oxides on GaN. A change of insulator within one group's values was 0.63 eV off, against 1.03 eV for predicting no change, but among the metal oxides alone it was hardly better than predicting no change. Barriers for electrons failed the same check (1.6 eV off, no better than no change), and oxynitrides, the interface's own dipole and the other properties are unchecked.", "properties": {"barrier for holes": {"bar": "missed, with an error in a change of 0.63 eV, where 0.5 was allowed and predicting no change gives 1.03", "least_change_taken_as_resolved": "0.65 eV"}}, "failed": {"barrier for electrons": "an error in a change of 1.63 eV, against a bar of 0.50 and 1.60 for predicting no change"}}, "known_limit": "Against 12 measured cases on GaN and SiC, ten of this method's conduction edges were within about 0.8 eV, as often high as low. MgO's was about 3 eV too low, and that of an oxide of Al and Ti 1.5 eV too high. So a change in the barrier for electrons between insulators was no better than predicting none.", "caveats": ["By our own rule, a cell is partly crystallised if its cations' strongest Bragg peak is over half a perfect crystal's. Glassy ones have 0.15 to 0.4 of it, and some lie between.", "The hybrid's gaps of these glasses can miss those of real films by about 2 eV either way. Silica's is 9.9 eV against a measured 8.9 (Afanas'ev and Stesmans, 2000), and MgO's barriers on GaN are 2.3 eV for holes and 0.1 for electrons, against a measured 1.2 and 2.8 (Supardan and colleagues, 2019)."], "against_photoemission": "This very pair wasn't compared. In the check's Ga₂O₃ on GaN, the insulator's conduction edge over the channel's valence edge is 0.38 eV below one group's measured value, and the barrier for holes is within 0.1 eV of one group's measured value. This design may miss by another amount.", "quench_ps": 13.8, "partly_crystallised": false, "strongest_bragg_peak_of_the_cations": 0.171, "barriers_ev": {"electrons": 0.628, "holes": 1.374}, "r2scan_gap_at_one_k_point_ev": 1.628, "largest_force_left_ev_angstrom": 0.028, "structure_from_learned_potential": {"lattice_angstrom": [[9.567, 5.524, 0.0], [-9.567, 5.524, 0.0], [0.0, 0.0, 47.574]], "sites_fractional": [["Ga", 0.997, 0.5003, 0.5882], ["Ga", 0.1605, 0.8294, 0.5901], ["Ga", 0.9998, 0.0012, 0.5903], ["Ga", 0.1626, 0.3313, 0.5886], ["Ga", 0.3262, 0.663, 0.5907], ["Ga", 0.3276, 0.1635, 0.5904], ["Ga", 0.4928, 0.4988, 0.5895], ["Ga", 0.6661, 0.8311, 0.5925], ["Ga", 0.4967, 0.9993, 0.5888], ["Ga", 0.6654, 0.332, 0.5914], ["Ga", 0.8267, 0.6642, 0.5877], ["Ga", 0.8369, 0.1707, 0.593], ["N", 0.1642, 0.6673, 0.5758], ["N", 0.3273, 0.9976, 0.5763], ["N", 0.1657, 0.1664, 0.5756], ["N", 0.3279, 0.499, 0.5757], ["N", 0.4976, 0.8296, 0.5779], ["N", 0.4967, 0.3312, 0.5779], ["N", 0.6595, 0.6653, 0.576], ["N", 0.8302, 0.9998, 0.578], ["N", 0.6675, 0.1667, 0.5774], ["N", 0.8284, 0.4969, 0.5755], ["N", 0.9967, 0.8321, 0.5764], ["N", 0.9975, 0.3334, 0.5762], ["Ga", 0.1668, 0.6671, 0.5351], ["Ga", 0.3323, 0.9997, 0.5354], ["Ga", 0.1668, 0.1664, 0.5351], ["Ga", 0.3326, 0.5001, 0.5351], ["Ga", 0.5001, 0.8323, 0.5361], ["Ga", 0.4999, 0.3329, 0.536], ["Ga", 0.6654, 0.6671, 0.5352], ["Ga", 0.8325, 0.0, 0.5364], ["Ga", 0.6679, 0.1674, 0.5361], ["Ga", 0.8323, 0.4991, 0.535], ["Ga", 0.0002, 0.8337, 0.5353], ["Ga", 0.9991, 0.3327, 0.5353], ["N", 0.0, 0.5, 0.5217], ["N", 0.1667, 0.8333, 0.5217], ["N", 0.0, 0.0, 0.5217], ["N", 0.1667, 0.3333, 0.5217], ["N", 0.3333, 0.6667, 0.5217], ["N", 0.3333, 0.1667, 0.5217], ["N", 0.5, 0.5, 0.5217], ["N", 0.6667, 0.8333, 0.5217], ["N", 0.5, 0.0, 0.5217], ["N", 0.6667, 0.3333, 0.5217], ["N", 0.8333, 0.6667, 0.5217], ["N", 0.8333, 0.1667, 0.5217], ["Ga", 0.0, 0.5, 0.4806], ["Ga", 0.1667, 0.8333, 0.4806], ["Ga", 0.0, 0.0, 0.4806], ["Ga", 0.1667, 0.3333, 0.4806], ["Ga", 0.3333, 0.6667, 0.4806], ["Ga", 0.3333, 0.1667, 0.4806], ["Ga", 0.5, 0.5, 0.4806], ["Ga", 0.6667, 0.8333, 0.4806], ["Ga", 0.5, 0.0, 0.4806], ["Ga", 0.6667, 0.3333, 0.4806], ["Ga", 0.8333, 0.6667, 0.4806], ["Ga", 0.8333, 0.1667, 0.4806], ["N", 0.1667, 0.6667, 0.4671], ["N", 0.3333, 1.0, 0.4671], ["N", 0.1667, 0.1667, 0.4671], ["N", 0.3333, 0.5, 0.4671], ["N", 0.5, 0.8333, 0.4671], ["N", 0.5, 0.3333, 0.4671], ["N", 0.6667, 0.6667, 0.4671], ["N", 0.8333, 1.0, 0.4671], ["N", 0.6667, 0.1667, 0.4671], ["N", 0.8333, 0.5, 0.4671], ["N", 0.0, 0.8333, 0.4671], ["N", 1.0, 0.3333, 0.4671], ["Ga", 0.1667, 0.6667, 0.426], ["Ga", 0.3333, 1.0, 0.426], ["Ga", 0.1667, 0.1667, 0.426], ["Ga", 0.3333, 0.5, 0.426], ["Ga", 0.5, 0.8333, 0.426], ["Ga", 0.5, 0.3333, 0.426], ["Ga", 0.6667, 0.6667, 0.426], ["Ga", 0.8333, 1.0, 0.426], ["Ga", 0.6667, 0.1667, 0.426], ["Ga", 0.8333, 0.5, 0.426], ["Ga", 0.0, 0.8333, 0.426], ["Ga", 1.0, 0.3333, 0.426], ["N", 0.0, 0.5, 0.4125], ["N", 0.1667, 0.8333, 0.4125], ["N", 0.0, 0.0, 0.4125], ["N", 0.1667, 0.3333, 0.4125], ["N", 0.3333, 0.6667, 0.4125], ["N", 0.3333, 0.1667, 0.4125], ["N", 0.5, 0.5, 0.4125], ["N", 0.6667, 0.8333, 0.4125], ["N", 0.5, 0.0, 0.4125], ["N", 0.6667, 0.3333, 0.4125], ["N", 0.8333, 0.6667, 0.4125], ["N", 0.8333, 0.1667, 0.4125], ["Ga", 0.0, 0.5, 0.3714], ["Ga", 0.1667, 0.8333, 0.3714], ["Ga", 0.0, 0.0, 0.3714], ["Ga", 0.1667, 0.3333, 0.3714], ["Ga", 0.3333, 0.6667, 0.3714], ["Ga", 0.3333, 0.1667, 0.3714], ["Ga", 0.5, 0.5, 0.3714], ["Ga", 0.6667, 0.8333, 0.3714], ["Ga", 0.5, 0.0, 0.3714], ["Ga", 0.6667, 0.3333, 0.3714], ["Ga", 0.8333, 0.6667, 0.3714], ["Ga", 0.8333, 0.1667, 0.3714], ["N", 0.1667, 0.6667, 0.3579], ["N", 0.3333, 1.0, 0.3579], ["N", 0.1667, 0.1667, 0.3579], ["N", 0.3333, 0.5, 0.3579], ["N", 0.5, 0.8333, 0.3579], ["N", 0.5, 0.3333, 0.3579], ["N", 0.6667, 0.6667, 0.3579], ["N", 0.8333, 1.0, 0.3579], ["N", 0.6667, 0.1667, 0.3579], ["N", 0.8333, 0.5, 0.3579], ["N", 0.0, 0.8333, 0.3579], ["N", 1.0, 0.3333, 0.3579], ["H", 0.3333, 1.0, 0.3365], ["H", 0.1667, 0.1667, 0.3365], ["H", 0.3333, 0.5, 0.3365], ["H", 0.5, 0.8333, 0.3365], ["H", 0.6667, 0.6667, 0.3365], ["H", 0.6667, 0.1667, 0.3365], ["H", 0.8333, 0.5, 0.3365], ["H", 0.0, 0.8333, 0.3365], ["H", 1.0, 0.3333, 0.3365], ["Ga", 0.9978, 0.4968, 0.999], ["Ga", 0.1667, 0.8322, 0.0019], ["Ga", 0.0035, 0.0015, 0.0026], ["Ga", 0.17, 0.3352, 0.999], ["Ga", 0.3324, 0.6658, 0.0042], ["Ga", 0.3383, 0.1648, 0.0013], ["Ga", 0.5027, 0.5008, 0.9993], ["Ga", 0.6671, 0.8316, 0.0015], ["Ga", 0.5014, 0.9986, 0.003], ["Ga", 0.6705, 0.3318, 0.9984], ["Ga", 0.8345, 0.666, 0.001], ["Ga", 0.8326, 0.1653, 0.999], ["N", 0.1621, 0.6638, 0.0137], ["N", 0.3329, 0.9966, 0.0144], ["N", 0.1722, 0.1695, 0.0139], ["N", 0.3348, 0.4985, 0.0141], ["N", 0.5007, 0.8321, 0.0154], ["N", 0.5037, 0.3338, 0.0124], ["N", 0.6684, 0.6664, 0.0141], ["N", 0.8346, 0.9996, 0.0135], ["N", 0.6677, 0.1663, 0.0142], ["N", 0.8348, 0.4988, 0.0134], ["N", 0.0025, 0.8335, 0.0146], ["N", 0.0008, 0.3323, 0.0123], ["Ga", 0.1649, 0.6656, 0.055], ["Ga", 0.3332, 0.9998, 0.0554], ["Ga", 0.1679, 0.1678, 0.0547], ["Ga", 0.3336, 0.4986, 0.0548], ["Ga", 0.5007, 0.8335, 0.0557], ["Ga", 0.5014, 0.3341, 0.054], ["Ga", 0.6667, 0.6664, 0.0547], ["Ga", 0.8332, 0.0003, 0.0547], ["Ga", 0.6677, 0.1678, 0.0547], ["Ga", 0.8335, 0.4994, 0.0543], ["Ga", 0.9999, 0.833, 0.0552], ["Ga", 0.0002, 0.3332, 0.0538], ["N", 0.0, 0.5, 0.068], ["N", 0.1667, 0.8333, 0.068], ["N", 0.0, 0.0, 0.068], ["N", 0.1667, 0.3333, 0.068], ["N", 0.3333, 0.6667, 0.068], ["N", 0.3333, 0.1667, 0.068], ["N", 0.5, 0.5, 0.068], ["N", 0.6667, 0.8333, 0.068], ["N", 0.5, 0.0, 0.068], ["N", 0.6667, 0.3333, 0.068], ["N", 0.8333, 0.6667, 0.068], ["N", 0.8333, 0.1667, 0.068], ["Ga", 0.0, 0.5, 0.1092], ["Ga", 0.1667, 0.8333, 0.1092], ["Ga", 0.0, 0.0, 0.1092], ["Ga", 0.1667, 0.3333, 0.1092], ["Ga", 0.3333, 0.6667, 0.1092], ["Ga", 0.3333, 0.1667, 0.1092], ["Ga", 0.5, 0.5, 0.1092], ["Ga", 0.6667, 0.8333, 0.1092], ["Ga", 0.5, 0.0, 0.1092], ["Ga", 0.6667, 0.3333, 0.1092], ["Ga", 0.8333, 0.6667, 0.1092], ["Ga", 0.8333, 0.1667, 0.1092], ["N", 0.1667, 0.6667, 0.1226], ["N", 0.3333, 1.0, 0.1226], ["N", 0.1667, 0.1667, 0.1226], ["N", 0.3333, 0.5, 0.1226], ["N", 0.5, 0.8333, 0.1226], ["N", 0.5, 0.3333, 0.1226], ["N", 0.6667, 0.6667, 0.1226], ["N", 0.8333, 1.0, 0.1226], ["N", 0.6667, 0.1667, 0.1226], ["N", 0.8333, 0.5, 0.1226], ["N", 0.0, 0.8333, 0.1226], ["N", 1.0, 0.3333, 0.1226], ["Ga", 0.1667, 0.6667, 0.1638], ["Ga", 0.3333, 1.0, 0.1638], ["Ga", 0.1667, 0.1667, 0.1638], ["Ga", 0.3333, 0.5, 0.1638], ["Ga", 0.5, 0.8333, 0.1638], ["Ga", 0.5, 0.3333, 0.1638], ["Ga", 0.6667, 0.6667, 0.1638], ["Ga", 0.8333, 1.0, 0.1638], ["Ga", 0.6667, 0.1667, 0.1638], ["Ga", 0.8333, 0.5, 0.1638], ["Ga", 0.0, 0.8333, 0.1638], ["Ga", 1.0, 0.3333, 0.1638], ["N", 0.0, 0.5, 0.1772], ["N", 0.1667, 0.8333, 0.1772], ["N", 0.0, 0.0, 0.1772], ["N", 0.1667, 0.3333, 0.1772], ["N", 0.3333, 0.6667, 0.1772], ["N", 0.3333, 0.1667, 0.1772], ["N", 0.5, 0.5, 0.1772], ["N", 0.6667, 0.8333, 0.1772], ["N", 0.5, 0.0, 0.1772], ["N", 0.6667, 0.3333, 0.1772], ["N", 0.8333, 0.6667, 0.1772], ["N", 0.8333, 0.1667, 0.1772], ["Ga", 0.0, 0.5, 0.2184], ["Ga", 0.1667, 0.8333, 0.2184], ["Ga", 0.0, 0.0, 0.2184], ["Ga", 0.1667, 0.3333, 0.2184], ["Ga", 0.3333, 0.6667, 0.2184], ["Ga", 0.3333, 0.1667, 0.2184], ["Ga", 0.5, 0.5, 0.2184], ["Ga", 0.6667, 0.8333, 0.2184], ["Ga", 0.5, 0.0, 0.2184], ["Ga", 0.6667, 0.3333, 0.2184], ["Ga", 0.8333, 0.6667, 0.2184], ["Ga", 0.8333, 0.1667, 0.2184], ["N", 0.1667, 0.6667, 0.2318], ["N", 0.3333, 1.0, 0.2318], ["N", 0.1667, 0.1667, 0.2318], ["N", 0.3333, 0.5, 0.2318], ["N", 0.5, 0.8333, 0.2318], ["N", 0.5, 0.3333, 0.2318], ["N", 0.6667, 0.6667, 0.2318], ["N", 0.8333, 1.0, 0.2318], ["N", 0.6667, 0.1667, 0.2318], ["N", 0.8333, 0.5, 0.2318], ["N", 0.0, 0.8333, 0.2318], ["N", 1.0, 0.3333, 0.2318], ["H", 0.3333, 1.0, 0.2533], ["H", 0.1667, 0.1667, 0.2533], ["H", 0.3333, 0.5, 0.2533], ["H", 0.5, 0.8333, 0.2533], ["H", 0.6667, 0.6667, 0.2533], ["H", 0.6667, 0.1667, 0.2533], ["H", 0.8333, 0.5, 0.2533], ["H", 0.0, 0.8333, 0.2533], ["H", 1.0, 0.3333, 0.2533], ["Ga", 0.892, 0.8269, 0.7918], ["O", 0.8312, 0.5137, 0.9114], ["O", 0.1198, 0.4633, 0.671], ["Ga", 0.4726, 0.6624, 0.9496], ["O", 0.1149, 0.5125, 0.8473], ["O", 0.2057, 0.7289, 0.6842], ["O", 0.3512, 0.7343, 0.7269], ["O", 0.1675, 0.8206, 0.6304], ["O", 0.7793, 0.7633, 0.8242], ["Ga", 0.114, 0.0982, 0.8301], ["O", 0.6163, 0.9756, 0.9106], ["O", 0.3929, 0.02, 0.6796], ["Ga", 0.626, 0.5491, 0.7111], ["Ga", 0.1815, 0.577, 0.7075], ["Ga", 0.8728, 0.1848, 0.8306], ["Ga", 0.2825, 0.3484, 0.7078], ["O", 0.9374, 0.1147, 0.9019], ["O", 0.8027, 0.6509, 0.6256], ["O", 0.8059, 0.2271, 0.6856], ["Ga", 0.023, 0.0152, 0.8948], ["Ga", 0.5004, 0.7464, 0.7082], ["Sr", 0.7074, 0.6317, 0.9204], ["Ga", 0.9626, 0.2773, 0.662], ["O", 0.5991, 0.6814, 0.7284], ["O", 0.3636, 0.9629, 0.9072], ["O", 0.6866, 0.3349, 0.9607], ["Sr", 0.6441, 0.0083, 0.658], ["O", 0.0621, 0.2359, 0.834], ["O", 0.0291, 0.1612, 0.6764], ["O", 0.8429, 0.2935, 0.9028], ["O", 0.3143, 0.1962, 0.8288], ["O", 0.1977, 0.1835, 0.73], ["O", 0.986, 0.5165, 0.6269], ["Ga", 0.774, 0.1006, 0.8905], ["O", 0.2297, 0.7815, 0.779], ["O", 0.1583, 0.318, 0.6275], ["O", 0.3357, 0.4604, 0.8088], ["Sr", 0.1152, 0.3675, 0.9065], ["O", 0.0649, 0.9834, 0.8], ["Ga", 0.369, 0.1956, 0.739], ["O", 0.4643, 0.3619, 0.7164], ["O", 0.8267, 0.1308, 0.7948], ["O", 0.024, 0.0121, 0.6279], ["O", 0.4917, 0.9893, 0.964], ["O", 0.4933, 0.6839, 0.9124], ["O", 0.6105, 0.4316, 0.818], ["O", 0.0101, 0.5035, 0.9583], ["Ga", 0.7758, 0.1361, 0.7185], ["O", 0.7253, 0.2142, 0.7476], ["Ga", 0.7231, 0.5986, 0.8408], ["Ga", 0.1558, 0.1642, 0.6481], ["O", 0.7687, 0.5362, 0.7261], ["Ga", 0.7997, 0.4117, 0.879], ["O", 0.4342, 0.2686, 0.7738], ["Sr", 0.7304, 0.4279, 0.7694], ["O", 0.2387, 0.6666, 0.9104], ["O", 0.3202, 0.6635, 0.9654], ["O", 0.9109, 0.679, 0.7807], ["Ga", 0.2142, 0.4286, 0.8378], ["O", 0.4601, 0.5027, 0.6281], ["O", 0.8659, 0.5596, 0.8507], ["O", 0.4569, 0.7671, 0.863], ["Ga", 0.9439, 0.6231, 0.7108], ["Ga", 0.3539, 0.9977, 0.9437], ["O", 0.312, 0.1434, 0.6308], ["O", 0.5703, 0.1524, 0.8061], ["Ga", 0.9765, 0.5103, 0.8267], ["O", 0.0369, 0.0043, 0.9644], ["O", 0.6485, 0.9351, 0.7133], ["Sr", 0.0355, 0.3231, 0.7612], ["Ga", 0.288, 0.4807, 0.6483], ["Ga", 0.4164, 0.8208, 0.8972], ["Ga", 0.1731, 0.6613, 0.9445], ["Ga", 0.323, 0.9828, 0.6436], ["O", 0.1787, 0.3215, 0.9606], ["O", 0.6344, 0.8315, 0.9628], ["O", 0.3302, 0.1359, 0.9618], ["O", 0.7492, 0.0488, 0.8538], ["O", 0.9365, 0.6073, 0.6727], ["O", 0.6115, 0.289, 0.8699], ["Sr", 0.9217, 0.8284, 0.6604], ["Ga", 0.8311, 0.3904, 0.9373], ["O", 0.6723, 0.822, 0.6324], ["O", 0.8104, 0.1508, 0.961], ["O", 0.0265, 0.5325, 0.7323], ["O", 0.2251, 0.4531, 0.7253], ["O", 0.8574, 0.6875, 0.9633], ["Sr", 0.3581, 0.1647, 0.8787], ["Ga", 0.4158, 0.3523, 0.806], ["O", 0.9453, 0.8459, 0.9125], ["O", 0.848, 0.1828, 0.6314], ["O", 0.9829, 0.491, 0.7889], ["O", 0.9144, 0.106, 0.7327], ["Ga", 0.4629, 0.6106, 0.8753], ["O", 0.082, 0.7865, 0.7282], ["Ga", 0.6639, 0.1046, 0.779], ["O", 0.6566, 0.5659, 0.6733], ["Ga", 0.6554, 0.9999, 0.9478], ["O", 0.1714, 0.8287, 0.9589], ["O", 0.8828, 0.8718, 0.7093], ["O", 0.1061, 0.0114, 0.8627], ["Ga", 0.6404, 0.2845, 0.8324], ["O", 0.1429, 0.0015, 0.6849], ["O", 0.7667, 0.8593, 0.773], ["Ga", 0.0566, 0.6663, 0.7643], ["Ga", 0.0307, 0.0562, 0.7082], ["Sr", 0.5004, 0.2936, 0.6647], ["O", 0.678, 0.3487, 0.6306], ["Sr", 0.3057, 0.017, 0.7951], ["Ga", 0.1856, 0.1694, 0.9492], ["O", 0.4811, 0.0047, 0.6267], ["O", 0.1934, 0.1562, 0.9122], ["O", 0.2828, 0.6293, 0.629], ["O", 0.6167, 0.5895, 0.8713], ["Ga", 0.2292, 0.9089, 0.7022], ["Ga", 0.8264, 0.5139, 0.6419], ["Ga", 0.001, 0.8385, 0.9473], ["Sr", 0.618, 0.8498, 0.8175], ["Ga", 0.3719, 0.8608, 0.7532], ["O", 0.3038, 0.4382, 0.8719], ["Ga", 0.1377, 0.645, 0.6491], ["Ga", 0.7643, 0.8738, 0.7354], ["O", 0.4523, 0.6516, 0.6748], ["Ga", 0.5878, 0.6496, 0.6494], ["O", 0.514, 0.5318, 0.9614], ["O", 0.8305, 0.3258, 0.8386], ["O", 0.3458, 0.015, 0.7385], ["O", 0.5227, 0.9245, 0.7763], ["O", 0.3028, 0.3382, 0.6704]]}, "structure_after_r2scan": {"lattice_angstrom": [[9.567, 5.524, 0.0], [-9.567, 5.524, 0.0], [0.0, 0.0, 47.574]], "sites_fractional": [["Ga", 0.998, 0.502, 0.588], ["Ga", 0.1622, 0.8316, 0.5896], ["Ga", 0.0013, 0.0033, 0.5898], ["Ga", 0.1635, 0.3324, 0.5884], ["Ga", 0.3273, 0.6644, 0.5901], ["Ga", 0.3291, 0.1659, 0.59], ["Ga", 0.4941, 0.5011, 0.5892], ["Ga", 0.6677, 0.833, 0.5918], ["Ga", 0.4981, 0.001, 0.5882], ["Ga", 0.6672, 0.3346, 0.5912], ["Ga", 0.8284, 0.6662, 0.5874], ["Ga", 0.8378, 0.1726, 0.5922], ["N", 0.1651, 0.6688, 0.5755], ["N", 0.3286, 0.9998, 0.576], ["N", 0.1671, 0.1684, 0.5753], ["N", 0.3288, 0.5002, 0.5755], ["N", 0.4987, 0.8312, 0.5775], ["N", 0.4982, 0.3335, 0.5777], ["N", 0.6608, 0.6669, 0.5758], ["N", 0.8316, 0.0017, 0.5776], ["N", 0.6686, 0.169, 0.5771], ["N", 0.8297, 0.4988, 0.5752], ["N", 0.9981, 0.8341, 0.5761], ["N", 0.999, 0.3356, 0.5759], ["Ga", 0.1668, 0.6672, 0.535], ["Ga", 0.3323, 1.0, 0.5352], ["Ga", 0.167, 0.1668, 0.535], ["Ga", 0.3326, 0.5001, 0.535], ["Ga", 0.5002, 0.8325, 0.536], ["Ga", 0.5001, 0.3333, 0.536], ["Ga", 0.6655, 0.6672, 0.5351], ["Ga", 0.8327, 0.0003, 0.5362], ["Ga", 0.6681, 0.1678, 0.5359], ["Ga", 0.8325, 0.4993, 0.5349], ["Ga", 0.0003, 0.8339, 0.5353], ["Ga", 0.9994, 0.333, 0.5352], ["N", 0.0, 0.5, 0.5217], ["N", 0.1667, 0.8333, 0.5217], ["N", 0.0, 0.0, 0.5217], ["N", 0.1667, 0.3333, 0.5217], ["N", 0.3333, 0.6667, 0.5217], ["N", 0.3333, 0.1667, 0.5217], ["N", 0.5, 0.5, 0.5217], ["N", 0.6667, 0.8333, 0.5217], ["N", 0.5, 0.0, 0.5217], ["N", 0.6667, 0.3333, 0.5217], ["N", 0.8333, 0.6667, 0.5217], ["N", 0.8333, 0.1667, 0.5217], ["Ga", 0.0, 0.5, 0.4806], ["Ga", 0.1667, 0.8333, 0.4806], ["Ga", 0.0, 0.0, 0.4806], ["Ga", 0.1667, 0.3333, 0.4806], ["Ga", 0.3333, 0.6667, 0.4806], ["Ga", 0.3333, 0.1667, 0.4806], ["Ga", 0.5, 0.5, 0.4806], ["Ga", 0.6667, 0.8333, 0.4806], ["Ga", 0.5, 0.0, 0.4806], ["Ga", 0.6667, 0.3333, 0.4806], ["Ga", 0.8333, 0.6667, 0.4806], ["Ga", 0.8333, 0.1667, 0.4806], ["N", 0.1667, 0.6667, 0.4671], ["N", 0.3333, 1.0, 0.4671], ["N", 0.1667, 0.1667, 0.4671], ["N", 0.3333, 0.5, 0.4671], ["N", 0.5, 0.8333, 0.4671], ["N", 0.5, 0.3333, 0.4671], ["N", 0.6667, 0.6667, 0.4671], ["N", 0.8333, 1.0, 0.4671], ["N", 0.6667, 0.1667, 0.4671], ["N", 0.8333, 0.5, 0.4671], ["N", 0.0, 0.8333, 0.4671], ["N", 1.0, 0.3333, 0.4671], ["Ga", 0.1667, 0.6667, 0.426], ["Ga", 0.3333, 1.0, 0.426], ["Ga", 0.1667, 0.1667, 0.426], ["Ga", 0.3333, 0.5, 0.426], ["Ga", 0.5, 0.8333, 0.426], ["Ga", 0.5, 0.3333, 0.426], ["Ga", 0.6667, 0.6667, 0.426], ["Ga", 0.8333, 1.0, 0.426], ["Ga", 0.6667, 0.1667, 0.426], ["Ga", 0.8333, 0.5, 0.426], ["Ga", 0.0, 0.8333, 0.426], ["Ga", 1.0, 0.3333, 0.426], ["N", 0.0, 0.5, 0.4125], ["N", 0.1667, 0.8333, 0.4125], ["N", 0.0, 0.0, 0.4125], ["N", 0.1667, 0.3333, 0.4125], ["N", 0.3333, 0.6667, 0.4125], ["N", 0.3333, 0.1667, 0.4125], ["N", 0.5, 0.5, 0.4125], ["N", 0.6667, 0.8333, 0.4125], ["N", 0.5, 0.0, 0.4125], ["N", 0.6667, 0.3333, 0.4125], ["N", 0.8333, 0.6667, 0.4125], ["N", 0.8333, 0.1667, 0.4125], ["Ga", 0.0, 0.5, 0.3714], ["Ga", 0.1667, 0.8333, 0.3714], ["Ga", 0.0, 0.0, 0.3714], ["Ga", 0.1667, 0.3333, 0.3714], ["Ga", 0.3333, 0.6667, 0.3714], ["Ga", 0.3333, 0.1667, 0.3714], ["Ga", 0.5, 0.5, 0.3714], ["Ga", 0.6667, 0.8333, 0.3714], ["Ga", 0.5, 0.0, 0.3714], ["Ga", 0.6667, 0.3333, 0.3714], ["Ga", 0.8333, 0.6667, 0.3714], ["Ga", 0.8333, 0.1667, 0.3714], ["N", 0.1667, 0.6667, 0.3579], ["N", 0.3333, 1.0, 0.3579], ["N", 0.1667, 0.1667, 0.3579], ["N", 0.3333, 0.5, 0.3579], ["N", 0.5, 0.8333, 0.3579], ["N", 0.5, 0.3333, 0.3579], ["N", 0.6667, 0.6667, 0.3579], ["N", 0.8333, 1.0, 0.3579], ["N", 0.6667, 0.1667, 0.3579], ["N", 0.8333, 0.5, 0.3579], ["N", 0.0, 0.8333, 0.3579], ["N", 1.0, 0.3333, 0.3579], ["H", 0.3333, 1.0, 0.3365], ["H", 0.1667, 0.1667, 0.3365], ["H", 0.3333, 0.5, 0.3365], ["H", 0.5, 0.8333, 0.3365], ["H", 0.6667, 0.6667, 0.3365], ["H", 0.6667, 0.1667, 0.3365], ["H", 0.8333, 0.5, 0.3365], ["H", 0.0, 0.8333, 0.3365], ["H", 1.0, 0.3333, 0.3365], ["Ga", 0.999, 0.4971, 0.9986], ["Ga", 0.168, 0.8324, 0.0016], ["Ga", 0.0046, 0.0017, 0.002], ["Ga", 0.1709, 0.335, 0.9984], ["Ga", 0.3335, 0.666, 0.0036], ["Ga", 0.3396, 0.1648, 0.001], ["Ga", 0.5036, 0.5011, 0.9987], ["Ga", 0.6685, 0.8325, 0.001], ["Ga", 0.5031, 0.9991, 0.0024], ["Ga", 0.6714, 0.3324, 0.9976], ["Ga", 0.8356, 0.6664, 0.0005], ["Ga", 0.834, 0.1665, 0.9985], ["N", 0.1636, 0.6643, 0.0135], ["N", 0.3344, 0.9967, 0.0141], ["N", 0.1733, 0.1695, 0.0136], ["N", 0.3356, 0.4987, 0.0137], ["N", 0.5019, 0.8325, 0.015], ["N", 0.5048, 0.3343, 0.0121], ["N", 0.6695, 0.6671, 0.0137], ["N", 0.8361, 0.0005, 0.0131], ["N", 0.6689, 0.1669, 0.0138], ["N", 0.836, 0.4993, 0.013], ["N", 0.004, 0.8341, 0.0143], ["N", 0.0022, 0.3328, 0.0121], ["Ga", 0.1651, 0.6657, 0.0549], ["Ga", 0.3334, 0.9997, 0.0552], ["Ga", 0.168, 0.1679, 0.0546], ["Ga", 0.3337, 0.4986, 0.0545], ["Ga", 0.5008, 0.8336, 0.0555], ["Ga", 0.5017, 0.3343, 0.0538], ["Ga", 0.6668, 0.6665, 0.0545], ["Ga", 0.8333, 0.0005, 0.0545], ["Ga", 0.6677, 0.1678, 0.0545], ["Ga", 0.8335, 0.4994, 0.054], ["Ga", 0.0001, 0.8331, 0.0551], ["Ga", 0.0003, 0.3332, 0.0537], ["N", 0.0, 0.5, 0.068], ["N", 0.1667, 0.8333, 0.068], ["N", 0.0, 0.0, 0.068], ["N", 0.1667, 0.3333, 0.068], ["N", 0.3333, 0.6667, 0.068], ["N", 0.3333, 0.1667, 0.068], ["N", 0.5, 0.5, 0.068], ["N", 0.6667, 0.8333, 0.068], ["N", 0.5, 0.0, 0.068], ["N", 0.6667, 0.3333, 0.068], ["N", 0.8333, 0.6667, 0.068], ["N", 0.8333, 0.1667, 0.068], ["Ga", 0.0, 0.5, 0.1092], ["Ga", 0.1667, 0.8333, 0.1092], ["Ga", 0.0, 0.0, 0.1092], ["Ga", 0.1667, 0.3333, 0.1092], ["Ga", 0.3333, 0.6667, 0.1092], ["Ga", 0.3333, 0.1667, 0.1092], ["Ga", 0.5, 0.5, 0.1092], ["Ga", 0.6667, 0.8333, 0.1092], ["Ga", 0.5, 0.0, 0.1092], ["Ga", 0.6667, 0.3333, 0.1092], ["Ga", 0.8333, 0.6667, 0.1092], ["Ga", 0.8333, 0.1667, 0.1092], ["N", 0.1667, 0.6667, 0.1226], ["N", 0.3333, 1.0, 0.1226], ["N", 0.1667, 0.1667, 0.1226], ["N", 0.3333, 0.5, 0.1226], ["N", 0.5, 0.8333, 0.1226], ["N", 0.5, 0.3333, 0.1226], ["N", 0.6667, 0.6667, 0.1226], ["N", 0.8333, 1.0, 0.1226], ["N", 0.6667, 0.1667, 0.1226], ["N", 0.8333, 0.5, 0.1226], ["N", 0.0, 0.8333, 0.1226], ["N", 1.0, 0.3333, 0.1226], ["Ga", 0.1667, 0.6667, 0.1638], ["Ga", 0.3333, 1.0, 0.1638], ["Ga", 0.1667, 0.1667, 0.1638], ["Ga", 0.3333, 0.5, 0.1638], ["Ga", 0.5, 0.8333, 0.1638], ["Ga", 0.5, 0.3333, 0.1638], ["Ga", 0.6667, 0.6667, 0.1638], ["Ga", 0.8333, 1.0, 0.1638], ["Ga", 0.6667, 0.1667, 0.1638], ["Ga", 0.8333, 0.5, 0.1638], ["Ga", 0.0, 0.8333, 0.1638], ["Ga", 1.0, 0.3333, 0.1638], ["N", 0.0, 0.5, 0.1772], ["N", 0.1667, 0.8333, 0.1772], ["N", 0.0, 0.0, 0.1772], ["N", 0.1667, 0.3333, 0.1772], ["N", 0.3333, 0.6667, 0.1772], ["N", 0.3333, 0.1667, 0.1772], ["N", 0.5, 0.5, 0.1772], ["N", 0.6667, 0.8333, 0.1772], ["N", 0.5, 0.0, 0.1772], ["N", 0.6667, 0.3333, 0.1772], ["N", 0.8333, 0.6667, 0.1772], ["N", 0.8333, 0.1667, 0.1772], ["Ga", 0.0, 0.5, 0.2184], ["Ga", 0.1667, 0.8333, 0.2184], ["Ga", 0.0, 0.0, 0.2184], ["Ga", 0.1667, 0.3333, 0.2184], ["Ga", 0.3333, 0.6667, 0.2184], ["Ga", 0.3333, 0.1667, 0.2184], ["Ga", 0.5, 0.5, 0.2184], ["Ga", 0.6667, 0.8333, 0.2184], ["Ga", 0.5, 0.0, 0.2184], ["Ga", 0.6667, 0.3333, 0.2184], ["Ga", 0.8333, 0.6667, 0.2184], ["Ga", 0.8333, 0.1667, 0.2184], ["N", 0.1667, 0.6667, 0.2318], ["N", 0.3333, 1.0, 0.2318], ["N", 0.1667, 0.1667, 0.2318], ["N", 0.3333, 0.5, 0.2318], ["N", 0.5, 0.8333, 0.2318], ["N", 0.5, 0.3333, 0.2318], ["N", 0.6667, 0.6667, 0.2318], ["N", 0.8333, 1.0, 0.2318], ["N", 0.6667, 0.1667, 0.2318], ["N", 0.8333, 0.5, 0.2318], ["N", 0.0, 0.8333, 0.2318], ["N", 1.0, 0.3333, 0.2318], ["H", 0.3333, 1.0, 0.2533], ["H", 0.1667, 0.1667, 0.2533], ["H", 0.3333, 0.5, 0.2533], ["H", 0.5, 0.8333, 0.2533], ["H", 0.6667, 0.6667, 0.2533], ["H", 0.6667, 0.1667, 0.2533], ["H", 0.8333, 0.5, 0.2533], ["H", 0.0, 0.8333, 0.2533], ["H", 1.0, 0.3333, 0.2533], ["Ga", 0.9053, 0.8395, 0.7909], ["O", 0.836, 0.5121, 0.9117], ["O", 0.1241, 0.4707, 0.6703], ["Ga", 0.477, 0.6661, 0.9493], ["O", 0.1288, 0.5203, 0.847], ["O", 0.2143, 0.7388, 0.6829], ["O", 0.361, 0.7487, 0.726], ["O", 0.1728, 0.8251, 0.6296], ["O", 0.7924, 0.7724, 0.8232], ["Ga", 0.1281, 0.1082, 0.8294], ["O", 0.624, 0.98, 0.9096], ["O", 0.3988, 0.0296, 0.6787], ["Ga", 0.6349, 0.5598, 0.7108], ["Ga", 0.1919, 0.5914, 0.7069], ["Ga", 0.8856, 0.192, 0.8299], ["Ga", 0.2925, 0.3615, 0.7076], ["O", 0.9468, 0.115, 0.8995], ["O", 0.8077, 0.656, 0.6252], ["O", 0.8111, 0.2366, 0.6844], ["Ga", 0.0334, 0.0151, 0.8938], ["Ga", 0.5095, 0.7567, 0.708], ["Sr", 0.7127, 0.6315, 0.9201], ["Ga", 0.9669, 0.2845, 0.6608], ["O", 0.61, 0.6936, 0.7279], ["O", 0.3669, 0.9612, 0.907], ["O", 0.6867, 0.3363, 0.9599], ["Sr", 0.6491, 0.0138, 0.6576], ["O", 0.0767, 0.2464, 0.8326], ["O", 0.0283, 0.165, 0.6753], ["O", 0.85, 0.293, 0.9023], ["O", 0.3284, 0.2082, 0.8286], ["O", 0.206, 0.194, 0.7289], ["O", 0.9879, 0.5211, 0.6264], ["Ga", 0.7818, 0.1006, 0.8893], ["O", 0.2429, 0.7972, 0.7778], ["O", 0.1605, 0.3194, 0.6272], ["O", 0.3623, 0.4828, 0.8106], ["Sr", 0.1234, 0.3696, 0.9055], ["O", 0.0791, 0.9957, 0.7989], ["Ga", 0.3773, 0.2091, 0.739], ["O", 0.4728, 0.3736, 0.7159], ["O", 0.8438, 0.1492, 0.7936], ["O", 0.0279, 0.016, 0.6272], ["O", 0.4953, 0.9908, 0.9632], ["O", 0.4967, 0.6889, 0.9121], ["O", 0.6278, 0.4448, 0.8177], ["O", 0.012, 0.5025, 0.9581], ["Ga", 0.7833, 0.1467, 0.7173], ["O", 0.7393, 0.2286, 0.7468], ["Ga", 0.7389, 0.6105, 0.8408], ["Ga", 0.1592, 0.1647, 0.6485], ["O", 0.7774, 0.5448, 0.725], ["Ga", 0.8094, 0.4151, 0.8789], ["O", 0.4436, 0.2847, 0.7735], ["Sr", 0.742, 0.4405, 0.7688], ["O", 0.2376, 0.6644, 0.9097], ["O", 0.3232, 0.6661, 0.9647], ["O", 0.9212, 0.6932, 0.7778], ["Ga", 0.2295, 0.4381, 0.8378], ["O", 0.4627, 0.5094, 0.6276], ["O", 0.8778, 0.567, 0.851], ["O", 0.4598, 0.7697, 0.8625], ["Ga", 0.9539, 0.638, 0.7104], ["Ga", 0.355, 0.9961, 0.9435], ["O", 0.3169, 0.1486, 0.6301], ["O", 0.586, 0.1697, 0.8044], ["Ga", 0.9893, 0.5186, 0.8271], ["O", 0.0378, 0.0044, 0.9636], ["O", 0.6576, 0.9462, 0.712], ["Sr", 0.0395, 0.3353, 0.76], ["Ga", 0.2888, 0.4826, 0.6476], ["Ga", 0.4172, 0.8188, 0.8971], ["Ga", 0.1736, 0.6593, 0.944], ["Ga", 0.3274, 0.988, 0.6428], ["O", 0.1806, 0.3207, 0.96], ["O", 0.639, 0.8353, 0.9622], ["O", 0.3319, 0.1347, 0.9614], ["O", 0.7571, 0.0535, 0.8522], ["O", 0.9431, 0.616, 0.6724], ["O", 0.6212, 0.2955, 0.8691], ["Sr", 0.9227, 0.8347, 0.6597], ["Ga", 0.8336, 0.3847, 0.9371], ["O", 0.6755, 0.8263, 0.6316], ["O", 0.8135, 0.1573, 0.9602], ["O", 0.0381, 0.5489, 0.7322], ["O", 0.2329, 0.4656, 0.7244], ["O", 0.8595, 0.6897, 0.9629], ["Sr", 0.3696, 0.168, 0.8783], ["Ga", 0.4333, 0.3669, 0.8065], ["O", 0.9559, 0.8453, 0.9115], ["O", 0.8505, 0.1882, 0.6305], ["O", 0.9948, 0.506, 0.7892], ["O", 0.9217, 0.1165, 0.7317], ["Ga", 0.4726, 0.6168, 0.8749], ["O", 0.0944, 0.8034, 0.7264], ["Ga", 0.6791, 0.1178, 0.7781], ["O", 0.6618, 0.5744, 0.6728], ["Ga", 0.6595, 0.0036, 0.9469], ["O", 0.1738, 0.8282, 0.9586], ["O", 0.8917, 0.8828, 0.7086], ["O", 0.1176, 0.0159, 0.8615], ["Ga", 0.6551, 0.2956, 0.8318], ["O", 0.1503, 0.0158, 0.6828], ["O", 0.7788, 0.8724, 0.7725], ["Ga", 0.0697, 0.6791, 0.7641], ["Ga", 0.0385, 0.0677, 0.7074], ["Sr", 0.5048, 0.2997, 0.6647], ["O", 0.6807, 0.3554, 0.6302], ["Sr", 0.3219, 0.0309, 0.7948], ["Ga", 0.1883, 0.1689, 0.9488], ["O", 0.4848, 0.0077, 0.6261], ["O", 0.2015, 0.1556, 0.9118], ["O", 0.284, 0.6307, 0.6282], ["O", 0.6298, 0.6021, 0.8708], ["Ga", 0.2368, 0.922, 0.7008], ["Ga", 0.83, 0.5198, 0.6422], ["Ga", 0.0044, 0.8389, 0.9469], ["Sr", 0.6232, 0.8503, 0.8156], ["Ga", 0.385, 0.8776, 0.752], ["O", 0.3157, 0.4422, 0.872], ["Ga", 0.1411, 0.6487, 0.6487], ["Ga", 0.775, 0.8876, 0.7348], ["O", 0.4587, 0.6625, 0.6746], ["Ga", 0.5892, 0.6555, 0.6494], ["O", 0.515, 0.5326, 0.9607], ["O", 0.8433, 0.3332, 0.8386], ["O", 0.3601, 0.0318, 0.7378], ["O", 0.5373, 0.9383, 0.7748], ["O", 0.3068, 0.3446, 0.6701]]}, "definitions": "The barrier for holes is the channel's valence edge less the insulator's, and that for electrons is the insulator's conduction edge less the channel's. By our own rule, the glass's valence edge passes over one filled level for every 20 anions, which in oxides usually puts it 0.2 to 0.7 eV under the highest, and with nitrogen can put it further. Its conduction edge passes over up to as many empty levels that are spread over fewer than ten atoms.", "run_times": ["r²SCAN and HSE06 on the channel's crystal (4 atoms): 11 s on 16 vCPUs (Intel Xeon).", "melt, quench and vibrations of the glass with PET-MAD, 6 runs (120 atoms): 3,420 to 3,560 s each on 4 vCPUs (AMD EPYC).", "r²SCAN relaxation of the glass in the DFT code, 6 runs (120 atoms): 211 to 1,237 s each on 16 vCPUs (AMD EPYC).", "levels of the glass in the DFT code, once with HSE06 and twice with dielectric-dependent PBE0, 6 runs (120 atoms): 498 to 1,607 s each on 16 vCPUs (AMD EPYC, Intel Xeon).", "melt and quench of the insulator on the channel with PET-MAD, 10 runs (297 atoms): 1,267 to 2,185 s each on 16 vCPUs (AMD EPYC).", "r²SCAN relaxation of the stack in the DFT code, 10 runs (387 atoms): 347 to 1,345 s each on 16 vCPUs (AMD EPYC, Intel Xeon)."]}